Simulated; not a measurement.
{"step": "N2O* → NO* + N*", "covered_by": "acac*, 4 in the cell, or 2.5 a nm²", "abbreviations": {"acac": "acetylacetonate, C5H7O2"}, "face": "Ru(0001)", "about": "Part of a network of reactions for the thermal atomic layer deposition of Ru on itself. The slab was cut from the crystal at rev-vdW-DF2's lattice (a = 2.711, c = 4.276 Å), and is 6.4 Å thick, with its lowest 50% of atoms held. In rev-vdW-DF2's tests of this slab with Cl, CO and an adatom, a finer k-mesh than the energies' moved an energy of adsorption by up to 0.01 eV (0.5%), a wider cell (where the site was the same) by 0.01 eV (0.6%), and more held layers by 0.07 eV (3.3%), where the percentages are of those energies' mean size.", "method": "Plane-wave PAW DFT in our DFT code. rev-vdW-DF2 made the structures and vibrations, from starts that learned potentials proposed, and r²SCAN+rVV10, optB88-vdW and RPBE are single points on those structures. optB88-vdW is close kin to rev-vdW-DF2, so their agreement shows little. RPBE has no dispersion, so it binds large fragments too weakly, to the slab and to each other. A star marks what is adsorbed. Energies are electronic, with no zero-point energy unless they say so. PET-MAD ran with D3 dispersion. The slab is Ru100, with its lowest 50 atoms held, in a cell of 1.59 nm² by 25 Å, with a dipole correction. Its k-mesh is 2×2 shifted for structures and 3×3 shifted for energies, which are extrapolated from a Gaussian smearing of 0.2 eV. Each energy had a search for lower electronic states. rev-vdW-DF2's also tested for a magnet, and the other methods have spin only where it found one. In a bond or a structure the slab's atoms are marked (s) and the layer's (l), and z is from the slab's highest atom under the layer alone. Atoms count as bonded within 1.22 times the sum of their covalent radii plus 0.1 Å, and hollows of different stacking aren't told apart. Wavenumbers are with the slab held still, so by the reduced mass the stretch of a bond to one of its atoms is too low, by up to about half where that atom is much the lighter. The layer is held still too, so the stretch of a heavy atom's bond to one of its light atoms can be several times too low. The layer's copies are spectators, and whatever the equation names is added to them. Every structure has that same count, which stay whole on the slab but are arranged anew, and its energy is taken against the layer alone, as its own search arranged it, which needn't be the lowest way. What is added can squeeze the spectators into the rest of a small cell, which can cost more than on a wide face at this coverage. Only a metal atom that is added, bare or in a complex, may bond to spectators, and not if one of its ligands is their like. Any other bond to one counts as another species, and so as another step. Whether such a layer would form, or last at a process's temperature, isn't tested here. Each reactant and product is at its lowest found, in a cell of its own with the whole layer. But N2O* was sought by landing the free molecule, so a lower form may lie behind a barrier. A path may pass through such a form, and the values still count from the given one.", "the_layer_alone_in_rev-vdW-DF2": {"copies_by_their_bonds": {"C to 1 Ru (×2); O to 1 Ru (×2)": 2, "C to 1 Ru (×3); O to 1 Ru; O to 2 Ru": 1, "C to 1 Ru; H to 1 Ru (×2); O to 1 Ru (×2)": 1}}, "search": "The learned potential PET-MAD began 18 scans and 40 guesses with the bonds half made, tried tops in 64 further arrangements of the spectators, and refined the lowest. DFT tried 3 of its lowest paths, and a lower one may exist. Moves between sites, of the spectators too, are taken to be faster than the step.", "known_errors": ["Against 15 barriers of small molecules on Ru, Rh, Ir and NiAl, derived from measurements (three are those of functionals that match molecular beams, one of them RPBE), the mean absolute error was 0.41 eV (46% of the mean size) in rev-vdW-DF2, 0.50 (55%) in r²SCAN+rVV10, 0.35 (39%) in optB88-vdW and 0.16 (18%) in RPBE. On average rev-vdW-DF2 put the 7 from the gas 0.56 eV (77%) too low, the 5 splittings on the surface 0.29 eV (31%) too low and the 3 recombinations 0.28 eV (22%) too high. In rev-vdW-DF2, 29 differences between them of over 0.2 eV (0.87 on average) were 58% off, and 86% had the right sign. So rev-vdW-DF2 missed our pass mark (0.2 eV and 25%, with differences under 50% off and 85% right in sign). RPBE met it. Trends between faces are barely tested. No measured case had a halogen, a precursor or a large ligand, or was on Mo or a silicide.", "That check is of clean faces. Among spectators only two values were checked, water's binding among O on Ru and CO's barrier to burning among O on Rh (with 0.44 of a layer, against the measured 0.5), and the mean absolute error was 0.18 eV (20% of the mean size) in rev-vdW-DF2, 0.33 (37%) in r²SCAN+rVV10, 0.18 (21%) in optB88-vdW and 0.27 (30%) in RPBE. These are too few for a pass.", "A lower arrangement may exist. A fragment that is no step's reactant has seldom had such a start.", "Of 161 random states and tops on covered faces, a search twice as long from another seed found one lower by over 0.1 eV for 29 (18%), by 1.12 eV at most, and only a higher one for 25. It found one for 1 of the 2 that had none.", "In 14 random cases with no spin in the narrower cells, VASP's r²SCAN+rVV10 gave the saddles' heights over their two ends within 0.008 eV of this program's on average (1.0% of their mean size), and 0.04 eV at worst."], "outcome": "The top is a saddle that was converged on DFT's forces, with a negative curvature along its mode. DFT relaxations from its two sides gave the structures before and after it. Those could stop at 0.05 eV/Å, so either may be a shelf and no true minimum.", "top_above_the_reactants_eV": {"covered": {"rev-vdW-DF2": 0.16, "r²SCAN+rVV10": 0.36, "optB88-vdW": 0.11}}, "top_above_the_free_molecule_eV": {"covered": {"rev-vdW-DF2": -1.2, "r²SCAN+rVV10": -1.3, "optB88-vdW": -1.31, "RPBE": -0.23, "range": "1.08 eV, 107% of their mean size (0.11 eV without RPBE)", "signs": "agree"}, "clean": {"rev-vdW-DF2": -1.18, "r²SCAN+rVV10": -1.37, "optB88-vdW": -1.15, "RPBE": -0.15}}, "top_above_the_products_eV": {"covered": {"rev-vdW-DF2": 2.01, "r²SCAN+rVV10": 2.0, "optB88-vdW": 1.94, "RPBE": 1.87, "range": "0.14 eV, 7% of their mean size (0.07 eV without RPBE)"}, "clean": {"rev-vdW-DF2": 2.23, "r²SCAN+rVV10": 2.34, "optB88-vdW": 2.22, "RPBE": 2.25}}, "reaction_energy_eV": {"covered": {"rev-vdW-DF2": -1.85, "r²SCAN+rVV10": -1.64, "optB88-vdW": -1.83, "signs": "agree"}}, "rise_of_the_top_from_the_clean_face_eV": {"rev-vdW-DF2": -0.02, "r²SCAN+rVV10": 0.07, "optB88-vdW": -0.16, "RPBE": -0.08, "range": "0.23 eV, of values near zero (0.23 eV without RPBE)", "signs": "differ"}, "entrance": "PET-MAD pressed the molecule through the layer onto the slab and lifted it off in several ways, and DFT relaxed only the highest point of the lowest one or two, with the height of its centre held and springs that keep its bonds from stretching far, which can raise it. A point whose layer then moved by over 0.8 Å is passed over, so the easiest way in may be lower. It lay 2.2 Å from the slab, and at -0.08 eV against the free molecule in rev-vdW-DF2. So no clear barrier over the gas was seen, but the potential may hide one further in. The layer moved by up to 0.7 Å in that relaxation, so a point further in may lie higher.", "rates": {"about": "By transition-state theory, at kT/h over the highest in free energy of the top and the two sides, with no tunnelling, diffusion or count of equivalent paths. Where two fragments meet, a constant is per site, and is to be multiplied by both coverages. The adsorbate's atoms vibrate harmonically on a rigid slab, with imaginary modes and those under 50 cm⁻¹ raised to that, which understates the entropy of what is loosely bound. They leave out the layer's own vibrations and the entropy of its arrangements.", "°C": [200, 300, 400], "forward": {"rev-vdW-DF2_zero_point_change_to_the_top_eV": -0.02, "rev-vdW-DF2_prefactor_over_the_top_at_300_°C_per_s": "5.5e+12", "log10_rate_constant_per_s": {"rev-vdW-DF2": [11.2, 11.5, 11.7], "r²SCAN+rVV10": [9.1, 9.7, 10.2], "optB88-vdW": [11.8, 11.9, 12.1], "RPBE": [13.0, 13.1, 13.1], "range": [3.9, 3.4, 2.9], "range_without_RPBE": [2.7, 2.2, 1.9]}}, "backward": {"rev-vdW-DF2_zero_point_change_to_the_top_eV": -0.03, "rev-vdW-DF2_prefactor_over_the_top_at_300_°C_per_s": "3.8e+12", "log10_rate_constant_per_s": {"rev-vdW-DF2": [-8.6, -4.9, -2.3], "r²SCAN+rVV10": [-8.4, -4.7, -2.2], "optB88-vdW": [-7.8, -4.3, -1.7], "RPBE": [-7.9, -4.2, -1.6], "range": [0.8, 0.7, 0.7], "range_without_RPBE": [0.8, 0.6, 0.6]}}, "from_the_gas": {"about": "Of an ideal gas that is trapped at every collision, and then either leaves or takes this step, on 15 sites a nm². It assumes a free way to where the path begins, which may be a ready hole in the layer, so the real chance may be orders of magnitude lower.", "collisions_per_site_and_s_at_10_Pa": [12000.0, 11000.0, 10000.0], "log10_chance_per_collision_if_the_way_in_is_free": {"rev-vdW-DF2": [0.0, 0.0, 0.0], "r²SCAN+rVV10": [0.0, 0.0, 0.0], "optB88-vdW": [0.0, 0.0, 0.0], "RPBE": [-2.4, -2.6, -2.6], "range": [2.4, 2.6, 2.6], "range_without_RPBE": [0.0, 0.0, 0.0]}}}, "in_rev-vdW-DF2": {"apart": {"N2O*": "N to 3 Ru; N to 1 Ru; O to 1 Ru", "N*": "N to 3 Ru", "NO*": "N to 3 Ru"}, "along_the_path": {"before": {"eV_against_the_top_on_the_structures_mesh": -0.2, "parting_N1–N2_Å": 1.37, "bonded": "N to 3 Ru; N to 1 Ru; O to 1 Ru"}, "top": {"eV_against_the_top_on_the_structures_mesh": 0.0, "parting_N1–N2_Å": 1.75, "bonded": "N to 3 Ru; N to 1 Ru; O to 1 Ru"}, "after": {"eV_against_the_top_on_the_structures_mesh": -1.8, "parting_N1–N2_Å": 2.8, "bonded": "N to 3 Ru (×2)"}}, "at_the_top": {"bonds_to_the_slab_Å": {"N1–Ru(s)": [1.91, 2.01, 2.01], "N2–Ru(s)": [2.09], "O3–Ru(s)": [2.14]}, "own_bonds_Å": {"N1–N2": 1.75, "N2–O3": 1.29}, "bader_charge_e": -1.33, "bader_charges_e": {"N1": -0.73, "N2": -0.01, "O3": -0.6}, "work_function_eV": {"the_layer_alone": 3.63, "with_it": 3.79}, "wavenumbers_cm-1": "246i 188 259 338 428 480 533 637 1045", "to_the_nearest_spectators_Å": ["N2–H(l) 2.39", "O3–H(l) 2.49", "O3–H(l) 2.55"], "structure_Å": "N1 0.00 0.00 1.09; N2 -0.44 1.49 1.91; O3 -1.73 1.54 1.93; Ru(s) -1.21 -0.82 -0.13; Ru(s) 1.60 -0.76 0.14; Ru(s) 0.19 1.62 -0.08; Ru(s) -2.46 1.58 -0.08; H(l) 0.96 2.40 3.61; H(l) -3.11 3.54 2.50; H(l) -2.64 -0.45 3.23"}}, "notes": ["Some of the clean face's values are from a cell of another width.", "Where a top lies below the reactants or the products, the barrier is only the rise to the higher of those."], "run_times": ["a search for a fragment's layers with the learned potential PET-MAD (226 atoms): 8,138 s on 16 vCPUs (AMD EPYC).", "anneals by molecular dynamics, and relaxations with a learned potential, and not DFT (156 atoms): 108 s on one shared H100.", "relaxations with a learned potential, and not DFT (156 atoms): 3 s on one shared H100.", "rev-vdW-DF2 relaxation of a slab in our DFT code, 5 runs (156 atoms): 301 to 1,219 s each on 16 vCPUs (AMD EPYC).", "a run of our DFT code that needed more memory (156 atoms): 382 s on 16 vCPUs (AMD EPYC).", "rev-vdW-DF2 single point on a slab in our DFT code, with a search for lower electronic states (156 atoms): 546 s on 32 vCPUs (AMD EPYC).", "a search for a fragment's poses with the learned potential PET-MAD (103 atoms): 631 s on 16 vCPUs (AMD EPYC).", "a search for a step's saddles with the learned potential PET-MAD, 2 runs (103 to 159 atoms): 449 to 1,767 s each on 16 vCPUs (AMD EPYC, Intel Xeon).", "a search for a fragment's poses among spectators with the learned potential PET-MAD (159 atoms): 2,285 s on 16 vCPUs (Intel Xeon).", "rev-vdW-DF2 search for a saddle and its ends in our DFT code, with the learned potential PET-MAD choosing the steps (159 atoms): 2,913 s on 16 vCPUs (AMD EPYC).", "rev-vdW-DF2 single point on a slab in our DFT code, with a search for lower electronic states, 3 runs (156 to 159 atoms): 96 to 1,238 s each on 16 vCPUs (AMD EPYC).", "r²SCAN+rVV10 single point on a slab in our DFT code, with a search for lower electronic states, 2 runs (156 to 159 atoms): 366 to 575 s each on 16 vCPUs (AMD EPYC).", "optB88-vdW single point on a slab in our DFT code, with a search for lower electronic states, 2 runs (156 to 159 atoms): 130 to 174 s each on 16 vCPUs (AMD EPYC).", "RPBE single point on a slab in our DFT code, with a search for lower electronic states, 2 runs (156 to 159 atoms): 143 to 170 s each on 16 vCPUs (AMD EPYC).", "rev-vdW-DF2 force constants of an adsorbate by finite differences in our DFT code (159 atoms): 1,436 s on 16 vCPUs (Intel Xeon)."]}